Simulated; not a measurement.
{"title": "an adsorbed Al atom taking H from the terrace, and leaving as AlH, on Al(111) with 1 H on the cell's terrace", "sort": "a metal adatom's uptake of a ligand, and its desorption", "process": "chemical etching, by neutral molecules or atoms in a vacuum, with no ions, light or solvent", "equation": "*Al + *H → AlH(g)", "notation": "A star marks an atom or group that is bound to the metal, and (g) one molecule in the gas. The adatom is written with every ligand that touches it, whether or not that also touches the terrace.", "surface": "Al(111), with one Al adatom as *Al, and 1 further H on the terrace in each cell (0.9 per nm²). A learned potential relaxed 180 arrangements, and DFT 3 of the lowest that have just those ligands on the adatom, a further H near it and a whole terrace. The lowest that kept those ligands and the terrace in DFT is used, and another form may be lower.", "series": [{"series": "A metal's adatom takes a ligand from the terrace and desorbs (the element that it takes: H; the atoms of that element that it already has: 0; its other ligands, which are O atoms: 0; the atoms of that element on the cell's terrace: 1)", "what_changes": "the metal and its face", "here": "Al on Al(111)"}, {"series": "A metal's adatom takes a ligand from the terrace and desorbs (the metal and its face: Al on Al(111); the atoms of that element that it already has: 0; its other ligands, which are O atoms: 0; the atoms of that element on the cell's terrace: 1)", "what_changes": "the element that it takes", "here": "H"}, {"series": "A metal's adatom takes a ligand from the terrace and desorbs (the metal and its face: Al on Al(111); the element that it takes: H; its other ligands, which are O atoms: 0; the atoms of that element on the cell's terrace: 1)", "what_changes": "the atoms of that element that it already has", "here": 0}], "method": {"slab": "The slab was cut from the bulk crystal, with 4 atomic layers. The lowest 2 are held at the bulk's places. For this record DFT relaxed all but the 32 held atoms of the slab's 66 (Al₆₅H), in a periodic cell of 11.28 by 11.28 Å at 120° (1.10 nm²) that is 22.5 Å high.", "dft": "Plane-wave PAW DFT, with a cutoff of 510 eV (around which the plane waves fade out), a 3×3 mesh of k-points centred on Γ, Gaussian smearing of 0.2 eV and a dipole correction. Each gas is one molecule in a box, at the same cutoff. Structures were converged on r²SCAN+rVV10's own forces, to 0.03 eV/Å unless a doubt says otherwise, by our optimiser, in which a learned potential only chooses the next point. Each energy is then a single point with a search for lower electronic states, magnetic ones included. The values in rev-vdW-DF2 and RPBE are such single points on r²SCAN+rVV10's structures, and not those methods' own minima or saddles. RPBE has no dispersion term, so can put a state that dispersion binds, as it does a large adsorbed molecule, far too high.", "search": "Paths were searched with the potential PET-MAD (PET-MAD-S 1.6, learned from r²SCAN without spin), with D3(BJ) added. From 2 choices of reacting atoms it relaxed 95 poses with the bonds half made, tried to climb from 2 of them to saddles, and drove the bonds from 10 other starts, and found 11 paths, repeats included. The choices were of these sorts: with H pulled along the terrace; with H pulled off the terrace. 6 of the lowest paths were then tried in DFT. The record gives the lowest, preferring those without side reactions. Each saddle has a negative curvature in DFT, and was followed down on both sides. A lower path, or another reaction altogether, may exist. Beside those counts, a second search from 22 new starts, with another learned potential, offered DFT two further paths. Lastly, a learned potential tried 243 hops, turns and uptakes, in search of a lower route, with any minima that the terrace's symmetry or an exchange of like atoms relates taken as one. That gave none that DFT confirmed as clearly lower.", "zero_point_terms": "They are harmonic, from the vibrations of 8 atoms at and around the reacting bonds, with all the others held.", "warnings": "The optimiser's points go through the program's interface for dynamics, which can warn of a trajectory's energy whenever the search jumps to an unrelated structure. A real change of electronic state at a given structure shows against its single point, and is then listed as a doubt."}, "known_errors": ["This sort of step hasn't been checked against measurements. In a related check of 14 measured bonds of H, O, Cl and I atoms to metals, r²SCAN+rVV10 overbound by a mean 12% (28% in the four with a halogen), where RPBE erred by 5%.", "In 25 such steps whose site and path were searched again, from other seeds and harder, the barrier moved by a mean 0.09 eV (16%). It fell by 0.1 to 0.2 eV in four, and rose by 0.1 to 0.5 eV in six. ", "Energies are electronic ones, extrapolated to no smearing, with no zero-point, thermal or entropy terms and no spin–orbit coupling. They hold for this slab and coverage, and the slab's size wasn't varied for this case.", "The adatom stands for one that a step edge, an ion or earlier etching has supplied, and the cost of making it isn't included. Real metals often etch through a thicker reacted layer, or as dimers and trimers, which weren't calculated."], "reacting_bonds": {"mechanism_searched": "The adatom binds one more H, which may also stay bound to the terrace. The path ends at the adsorbed AlH, if that has a minimum, and the desorption is then given only as an energy.", "bonds_to_form": ["Al65–H66"], "bonds_free_to_break_or_stay": ["Al53–H66", "Al54–H66", "Al58–H66"]}, "outcome": "One saddle was found on the path. The step's largest rise is from the path's end to the products apart. The barrier's saddle is that of the approach across the terrace, with the new bond's atoms still 3.6 Å apart. At the path's end the new ligand is on 1 terrace atom.", "values": [{"quantity": "barrier", "definition": "The energy of the saddle less that of the surface before the step.", "eV": {"r²SCAN+rVV10": 0.13, "rev-vdW-DF2": 0.08, "RPBE": 0.07}, "agreement": "The slab's 2 methods with dispersion span 0.05 eV, or 38% of r²SCAN+rVV10's value.", "zero_point_term_to_add_eV": {"r²SCAN+rVV10": -0.02}}, {"quantity": "reverse barrier", "definition": "The energy of the saddle less that of the path's end.", "eV": {"r²SCAN+rVV10": 0.47, "rev-vdW-DF2": 0.42, "RPBE": 0.43}, "agreement": "The slab's 2 methods with dispersion span 0.05 eV, or 11% of r²SCAN+rVV10's value.", "zero_point_term_to_add_eV": {"r²SCAN+rVV10": -0.06}}, {"quantity": "largest rise", "definition": "Each method's own largest rise from one state to a later one, between the reactants and the products, among the states that it calculated. In r²SCAN+rVV10 it's from the path's end to the products apart.", "eV": {"r²SCAN+rVV10": 2.25, "rev-vdW-DF2": 1.95, "RPBE": 1.63}, "agreement": "The slab's 2 methods with dispersion span 0.30 eV, or 13% of r²SCAN+rVV10's value.", "zero_point_term_to_add_eV": {"r²SCAN+rVV10": -0.11}}, {"quantity": "reaction energy", "definition": "The energy of the products apart less that of the surface before the step. It's negative where the step releases energy. The surface after was relaxed from this path's end, and may not be in its lowest form.", "eV": {"r²SCAN+rVV10": 1.92, "rev-vdW-DF2": 1.61, "RPBE": 1.27}, "agreement": "The slab's 2 methods with dispersion agree on the sign, and span 0.31 eV, or 16% of r²SCAN+rVV10's value. RPBE, without dispersion, has the same sign as r²SCAN+rVV10.", "zero_point_term_to_add_eV": {"r²SCAN+rVV10": -0.06}}, {"quantity": "reaction energy before anything leaves", "definition": "The energy of the path's end less that of the surface before the step. The path's end may not be the adsorbed product's lowest form.", "eV": {"r²SCAN+rVV10": -0.33, "rev-vdW-DF2": -0.34, "RPBE": -0.36}, "agreement": "The slab's 2 methods with dispersion agree on the sign, and span 0.01 eV, or 3% of r²SCAN+rVV10's value. RPBE, without dispersion, has the same sign as r²SCAN+rVV10.", "zero_point_term_to_add_eV": {"r²SCAN+rVV10": 0.04}}, {"quantity": "desorption energy of what leaves", "definition": "The energy of the products apart less that of the path's end. It includes the surface's relaxation afterwards, and no barrier to it was searched for. The path's end may not be the adsorbed product's lowest form.", "eV": {"r²SCAN+rVV10": 2.25, "rev-vdW-DF2": 1.95, "RPBE": 1.63}, "agreement": "The slab's 2 methods with dispersion agree on the sign, and span 0.30 eV, or 13% of r²SCAN+rVV10's value. RPBE, without dispersion, has the same sign as r²SCAN+rVV10.", "zero_point_term_to_add_eV": {"r²SCAN+rVV10": -0.11}}, {"quantity": "reaction energy to the lowest adsorbed product found", "definition": "The energy of the lowest adsorbed product found, less that of the surface before the step. It came from a later check, which compared the minima that DFT had already met with any new ones that a learned potential proposed and DFT relaxed. No path to it is given. In it the adatom is on 3 terrace atoms, and has H at 1.59 Å (clear of the terrace).", "eV": {"r²SCAN+rVV10": -0.51, "rev-vdW-DF2": -0.44, "RPBE": -0.57}, "agreement": "The slab's 2 methods with dispersion agree on the sign, and span 0.07 eV, or 14% of r²SCAN+rVV10's value. RPBE, without dispersion, has the same sign as r²SCAN+rVV10."}, {"quantity": "desorption energy from the lowest adsorbed product found", "definition": "The energy of the products apart less that of this adsorbed product. No barrier to it was searched for.", "eV": {"r²SCAN+rVV10": 2.43, "rev-vdW-DF2": 2.05, "RPBE": 1.84}, "agreement": "The slab's 2 methods with dispersion agree on the sign, and span 0.38 eV, or 16% of r²SCAN+rVV10's value. RPBE, without dispersion, has the same sign as r²SCAN+rVV10."}], "rate_constants": {"about": "log₁₀ of rates in s⁻¹ over one saddle at one site, by harmonic transition-state theory. Each takes its method's energies, and r²SCAN+rVV10's quantum vibrations of the atoms that the zero-point terms cover, with those under 50 cm⁻¹ raised to that. The spread is that of the methods with dispersion. It isn't the whole error, since tunnelling, other paths, anharmonic motion and the other atoms' entropy are left out. None is given where a barrier is too low for the theory, or from a molecule that the method binds by under 3kT. They haven't been checked against measurements, and aren't rates of growth or etching.", "tables": [{"of": "From the surface before the step over the saddle. The products lie above this saddle, so the whole step can be far slower.", "rates": [{"celsius": 25, "log10_per_second": {"r²SCAN+rVV10": 10.8, "rev-vdW-DF2": 11.7, "RPBE": 11.8}, "spread_in_decades": 0.9}, {"celsius": 250, "log10_per_second": {"r²SCAN+rVV10": 11.9, "rev-vdW-DF2": null, "RPBE": null}}]}, {"of": "Backwards from the path's end over the saddle.", "rates": [{"celsius": 25, "log10_per_second": {"r²SCAN+rVV10": 6.1, "rev-vdW-DF2": 6.9, "RPBE": 6.7}, "spread_in_decades": 0.8}, {"celsius": 250, "log10_per_second": {"r²SCAN+rVV10": 9.3, "rev-vdW-DF2": 9.8, "RPBE": 9.7}, "spread_in_decades": 0.5}, {"celsius": 600, "log10_per_second": {"r²SCAN+rVV10": 11.1, "rev-vdW-DF2": 11.4, "RPBE": 11.3}, "spread_in_decades": 0.3}]}]}, "notes": ["Where two minima follow each other on the path, the saddle between them wasn't located. They can differ in conformation or in bonding."], "states": {"about": "All of these are r²SCAN+rVV10's, unless a key names another method. An atom's number is its place in the cell, and a bonded neighbour is any atom within about 1.3 times the sum of the covalent radii, which at a saddle can be a mere contact. Energies count from the surface before the step, with any arriving gas far away. An imaginary wavenumber is from DFT's curvature along a direction that the optimiser's model gave, so its size is a lower limit. Stiff vibrations are the harmonic ones above 1300 cm⁻¹, of the atoms around the reacting bonds alone. Bader's charges are left out where their basins were doubtful, and on a slab with covalent bonds between like atoms, where their signs can mislead. Löwdin's are on another scale, and are too positive by the electrons that their orbitals miss, as their mean shows. Where a molecule has no bound empty level, its LUMO is a state of its box. The dipole is the whole cell's, and is positive where its positive end is on top.", "in_order": [{"state": "the surface before the step", "is": "a minimum", "energy_eV": 0.0, "lengths_Å": {"Al65–H66": 4.03, "Al53–H66": 1.92, "Al54–H66": 1.91, "Al58–H66": 1.9}, "bonded_neighbours_Å": {"Al53": "H66 1.92, 9 Al at 2.78 to 2.98", "Al54": "H66 1.91, 9 Al at 2.75 to 2.98", "Al58": "H66 1.90, 9 Al at 2.76 to 2.96", "Al65": "Al52 2.60, Al49 2.61, Al64 2.77", "H66": "Al58 1.90, Al54 1.91, Al53 1.92"}, "loewdin_charges_e": {"Al53": 0.17, "Al54": 0.14, "Al58": 0.14, "Al65": 0.09, "H66": -0.11, "mean of all atoms": 0.05}, "work_function_eV": 4.17, "dipole_e_Å": -0.03}, {"state": "the path's start", "is": "a minimum", "energy_eV": -0.01, "lengths_Å": {"Al65–H66": 4.42, "Al53–H66": 1.9, "Al54–H66": 1.93, "Al58–H66": 1.89}}, {"state": "the saddle", "is": "a saddle", "energy_eV": 0.13, "lengths_Å": {"Al65–H66": 3.59, "Al53–H66": 1.66, "Al54–H66": 2.43, "Al58–H66": 2.86}, "angles_deg": {"Al53–H66–Al65": 83, "Al54–H66–Al65": 103, "Al58–H66–Al65": 154}, "imaginary_wavenumber_per_cm": 393, "stiff_vibrations_per_cm": [1548], "bonded_neighbours_Å": {"Al53": "H66 1.66, 9 Al at 2.79 to 2.94", "Al54": "9 Al at 2.78 to 2.88", "Al58": "9 Al at 2.76 to 2.89", "Al65": "Al52 2.64, Al64 2.65, Al49 2.66", "H66": "Al53 1.66"}, "loewdin_charges_e": {"Al53": 0.12, "Al54": 0.12, "Al58": 0.07, "Al65": 0.12, "H66": -0.11, "mean of all atoms": 0.05}, "work_function_eV": 4.24, "dipole_e_Å": -0.08}, {"state": "intermediate 1", "is": "a minimum", "energy_eV": 0.02, "lengths_Å": {"Al65–H66": 3.24, "Al53–H66": 1.62, "Al54–H66": 3.46, "Al58–H66": 3.44}}, {"state": "the path's end", "is": "a minimum", "energy_eV": -0.33, "lengths_Å": {"Al65–H66": 1.74, "Al53–H66": 1.79, "Al54–H66": 3.44, "Al58–H66": 3.51}, "bonded_neighbours_Å": {"Al53": "H66 1.79, 10 Al at 2.75 to 2.92", "Al54": "9 Al at 2.79 to 2.85", "Al58": "9 Al at 2.79 to 2.84", "Al65": "H66 1.74, Al52 2.63, Al49 2.63, Al53 2.75", "H66": "Al65 1.74, Al53 1.79"}, "loewdin_charges_e": {"Al53": 0.14, "Al54": 0.06, "Al58": 0.05, "Al65": 0.17, "H66": -0.12, "mean of all atoms": 0.05}, "work_function_eV": 4.2, "dipole_e_Å": -0.05, "other_bonds_since_the_reactants": "Al64–Al65 parted"}, {"state": "the surface after the step", "is": "a minimum", "bonded_neighbours_Å": {"Al53": "9 Al at 2.82 to 2.83", "Al54": "9 Al at 2.82 to 2.83", "Al58": "9 Al at 2.82 to 2.83"}, "loewdin_charges_e": {"Al53": 0.05, "Al54": 0.05, "Al58": 0.05, "mean of all atoms": 0.05}, "work_function_eV": 4.14, "dipole_e_Å": 0.0}, {"state": "the leaving gas", "is": "a molecule of AlH", "lengths_Å": {"Al65–H66": 1.66}, "stiff_vibrations_per_cm": [1648], "bonded_neighbours_Å": {"Al65": "H66 1.66", "H66": "Al65 1.66"}, "bader_charges_e": {"Al65": 0.8, "H66": -0.8}, "loewdin_charges_e": {"Al65": 0.29, "H66": -0.22, "mean of all atoms": 0.03}, "homo_lumo_gap_eV": {"r²SCAN+rVV10": 2.71}}]}, "structures": {"about": "Positions in Å of the reacting groups and the atoms that hold them, with the vacuum along +z. The minima and saddles are r²SCAN+rVV10's. The slab is periodic in its plane, so two bonded atoms may be printed a cell apart.", "the path's start": "Al49 0.00 6.61 12.86; Al52 1.49 4.00 12.85; Al53 2.84 6.46 12.91; Al54 1.36 9.01 12.88; Al58 4.27 8.98 12.90; Al64 -1.48 4.04 12.88; Al65 0.04 4.89 14.88; H66 2.83 8.14 13.79", "the saddle": "Al49 -0.05 6.57 12.85; Al52 1.49 4.02 12.85; Al53 2.84 6.49 13.06; Al54 1.40 8.96 12.91; Al58 4.28 8.99 12.85; Al64 -1.50 4.02 12.86; Al65 0.01 4.85 14.88; H66 2.49 7.39 14.41", "the path's end": "Al49 -0.07 6.57 12.90; Al52 1.43 3.98 12.90; Al53 2.85 6.53 13.00; Al54 1.40 8.99 12.87; Al58 4.22 8.96 12.88; Al64 -1.43 4.06 12.88; Al65 1.20 5.58 14.98; H66 2.69 6.44 14.78"}, "run_times": ["search for an adatom's site with the learned potential PET-MAD and D3(BJ), 2 runs (66 atoms): 202 to 260 s each on 16 vCPUs (AMD EPYC).", "r²SCAN+rVV10 relaxation, with the learned potential PET-MAD choosing the steps, 7 runs (64 to 66 atoms): 46 to 156 s each on 16 vCPUs (AMD EPYC, AMD EPYC 9755, Intel Xeon).", "r²SCAN+rVV10 single point, with a search for lower electronic states, 11 runs (64 to 66 atoms): 80 to 286 s each on 16 vCPUs (AMD EPYC, AMD EPYC 9755, Intel Xeon).", "r²SCAN+rVV10 relaxations of a molecule in the DFT code, from several shapes and spins (2 atoms): 18 s on 8 vCPUs (Intel Xeon).", "search for the step's paths with the learned potential PET-MAD and D3(BJ) (66 atoms): 618 s on 16 vCPUs (AMD EPYC).", "starts for a second search with the learned potential PET-MAD and D3(BJ) (66 atoms): 248 s on 8 vCPUs (Intel Xeon).", "searches for saddles and their ends with a learned potential, and not DFT, 6 runs (66 atoms): 18 to 46 s each on one shared H100.", "single points on a second search's paths with the learned potential PET-MAD and D3(BJ) (66 atoms): 49 s on 4 vCPUs (AMD EPYC).", "r²SCAN+rVV10 search for saddles and their ends in the DFT code, with the learned potential PET-MAD choosing the steps (66 atoms): 755 s on 16 vCPUs (AMD EPYC).", "r²SCAN+rVV10 relaxation of a molecule in the DFT code, with the learned potential PET-MAD choosing the steps, 2 runs (2 atoms): 16 to 46 s each on 8 vCPUs (AMD EPYC 9755, Intel Xeon).", "r²SCAN+rVV10 single point of a molecule in the DFT code, with a search for lower electronic states, 2 runs (2 atoms): 44 to 75 s each on 8 vCPUs (AMD EPYC 9755, Intel Xeon).", "rev-vdW-DF2 single point of a molecule in the DFT code, with a search for lower electronic states (2 atoms): 37 s on 8 vCPUs (Intel Xeon).", "RPBE single point of a molecule in the DFT code, with a search for lower electronic states (2 atoms): 31 s on 8 vCPUs (Intel Xeon).", "rev-vdW-DF2 single point, with a search for lower electronic states, 2 runs (66 atoms): 104 to 142 s each on 16 vCPUs (AMD EPYC 9755, Intel Xeon).", "RPBE single point, with a search for lower electronic states, 2 runs (66 atoms): 92 to 111 s each on 16 vCPUs (AMD EPYC 9755, Intel Xeon Platinum 8488C).", "rev-vdW-DF2 single points on 3 structures in the DFT code, with a search for lower electronic states (66 atoms): 187 s on 16 vCPUs (AMD EPYC).", "RPBE single points on 3 structures in the DFT code, with a search for lower electronic states (66 atoms): 336 s on 16 vCPUs (AMD EPYC 9755).", "r²SCAN+rVV10 force constants by finite differences in the DFT code, 4 runs (64 to 66 atoms): 314 to 841 s each on 16 vCPUs (AMD EPYC, AMD EPYC 9755, Intel Xeon, Intel Xeon 6975P-C).", "r²SCAN+rVV10 force constants by finite differences in the DFT code (2 atoms): 78 s on 8 vCPUs (Intel Xeon).", "relaxations with a learned potential, and not DFT (66 atoms): 1 s on one shared H100.", "r²SCAN+rVV10 rough relaxation of a proposed saddle across its mode in the DFT code, with the learned potential PET-MAD choosing the steps, 3 runs (66 atoms): 43 to 59 s each on 16 vCPUs (AMD EPYC 9755)."]}